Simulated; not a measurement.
{"formula": "SrPtBi2", "space_group": "Cmmm", "property": "orbital make-up of the electronic states", "method": {"name": "r²SCAN+rVV10, with Löwdin's projections of the states", "program": "our DFT code", "known_error": "In our tests on 61 crystals, our DFT code and VASP agreed within 0.05 eV on a centre and 1 point on a share nine times in ten, but another choice of orbitals often changes a share by 10 to 60% of itself, and typically moves a centre by 0.1 eV, or by 0.3 for an early metal's d and 0.7 for a metal's p."}, "notes": ["Our DFT code projects the states on free atoms' orbitals, made orthogonal by Löwdin's method, and our own script averages over energy, so counts and shares are approximate.", "A shell's centre is the mean energy of the middle 80% of its filled states, over all its element's atoms, and its marks are the means around their 10% and 90% points. Its count includes its share of the bonds, so a formally empty shell has one too.", "Energies are from the Fermi level, and states are counted down to −12 eV, or −17 for Bi 6s and Bi 6p. A shell may have gaps between its marks, so its centre is a mean and needn't be a level. Weight in a distant band can pull a mark far out, and the centre too.", "Densities of states are of both spins, and are converged to about 5%, except beside narrow peaks and in dips. Those at the Fermi level are averaged over about 0.1 eV, so beside a steep edge they take in its tail.", "The rest of the states lies in shells that aren't named, such as most elements' outer s, or in no orbital, as between the atoms. Most metals' empty p shells aren't projected on, so their neighbours' counts and shares take in part of that weight.", "The empty d shell of Sr is projected on for the shares, and not for the counts.", "The d shell of Sr is wide enough to take in part of the neighbours' states, so its weight at the Fermi level can be too high.", "These states are calculated without spin–orbit coupling, which would split Bi 6p and Pt 5d."], "structure": {"cell": {"a": 6.211, "b": 8.712, "c": 4.322}, "sites": [["Sr", "2a", 0, 0, 0], ["Pt", "2b", 0.5, 0, 0], ["Bi", "4j", 0, 0.3046, 0.5]], "relaxed_in": "r²SCAN+rVV10", "starting_structure": "a calculated one from the Alexandria database"}, "values": {"filled_shells": {"Pt 5d": {"electrons_per_atom": 9.2, "centre_eV": -3.54, "lower_mark_eV": -4.7, "upper_mark_eV": -2.4}, "Bi 6s": {"electrons_per_atom": 1.8, "centre_eV": -11.44, "lower_mark_eV": -12.6, "upper_mark_eV": -6.9}, "Bi 6p": {"electrons_per_atom": 3.6, "centre_eV": -3.18, "lower_mark_eV": -5.7, "upper_mark_eV": -0.9}}, "states_at_the_fermi_level_per_eV_per_atom": 0.17, "mean_states_per_eV_per_atom_in_ranges_from_the_fermi_level": {"−1.5 to 0 eV": 0.34, "−0.3 to 0 eV": 0.13, "0 to 0.3 eV": 0.26, "0 to 1.5 eV": 0.44}, "shares_at_the_fermi_level_percent": {"Bi 6p": 55, "Sr 4d": 14, "Pt 5d": 10, "Bi 6s": 7, "the rest": 15}, "states_at_the_fermi_level_per_eV_per_atom_of_its_element": {"Sr 4d": 0.096, "Pt 5d": 0.069, "Bi 6s": 0.024, "Bi 6p": 0.19}}, "ground_state": {"method": "r²SCAN+rVV10", "program": "our DFT code", "energy_above_hull_meV_per_atom": 41, "magnetic_order": "none"}, "notes_on_the_results": {"notes": ["Within 1.5 eV of the Fermi level the density of states, per eV and atom and averaged over about 0.1 eV, is highest (0.62) at the upper end of that range. Within 1.5 eV of the Fermi level it is lowest (0.13) at −0.20 eV.", "The remaining notes are on the crystal's structure and ground state.", "Another structure of this formula, one from OQMD in space group Pnma, lies 28 meV per atom below the crystal.", "Spin–orbit coupling takes the ground state's density of states at the Fermi level from 0.17 to 0.21 per eV per atom."]}, "run_times": {"this_property": ["Our DFT code, r²SCAN+rVV10 single point with density of states, 2 runs (4 atoms, 392 k-points, 2,535-point k-mesh for the density of states): 12 to 13 s each on 16 vCPUs (AMD EPYC).", "Of these, the runs added for the analysis of the shells (methods run: r²SCAN+rVV10) used 3.2 vCPU-minutes.", "Of these, the runs added for the analysis of the Fermi level (methods run: r²SCAN+rVV10) used 3.5 vCPU-minutes.", "A calculation may also rest on runs that weren't added for it."]}}